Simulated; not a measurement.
{"subject": "Diffusion of the Hf vacancy, at charge -4, along the (-111) twin boundary of HfO2 (monoclinic)", "series": ["Vacancies, alone or with a guest, diffusing along the (-111) twin boundary of HfO2 (monoclinic), in which the moving element or its charge changes", "Diffusion of the Hf vacancy, at charge -4, along grain boundaries of HfO2 (monoclinic), in which the boundary changes"], "method": "Plane-wave PAW r²SCAN, at a cutoff of 540 eV, with no spin–orbit coupling, zero-point energy, tunnelling or entropy. The periodic cell has 360 sites and one defect, 11.9 Å from its images. Its size is fixed, as are the atoms at its second boundary, 17.0 Å away on one side and 14.4 Å on the other side. The perfect crystal's cell has 240 sites, and meshes that are about as dense. A learned potential proposed the defect's forms and the hops between them, some of several atoms at once, within about 4.5 Å of the boundary. An optimiser of ours then relaxed on r²SCAN's forces the forms that might be lowest, and the forms and saddles of the lowest routes, aiming at 0.03 eV/Å, on 2 k-points and with a Gaussian smearing of 0.01 eV. Those runs had no spin. For some lesser hop it found only a path that stays under the route's top, and no saddle. Hops in which atoms pass from site to site in a ring round the cell were left out. Each relaxed hop was traced from end to end, in steps that move no atom by more than about 0.7 Å, so a short one may have no points but its ends and its top. No frequencies were calculated. Each energy is a single point on 2 k-points, with a search for lower electronic states, extrapolated from a smearing of 0.01 eV. In the hybrids that search is the program's lighter one. The other methods are such single points on r²SCAN's deciding structures, on 2 k-points, scaled to their own volume of HfO2: HSE06 (510 eV, lengths × 1), DD-PBE0 (510 eV, lengths × 1.001) and PBEsol (510 eV, lengths × 0.9974). Lengths, charges and moments are r²SCAN's. DD-PBE0 is a dielectric-dependent hybrid, whose share of exact exchange, 0.22, is one over r²SCAN's electronic permittivity of the host. The cell's charge is fixed, on a uniform background, with no correction for its images. Levels are means over the k-points, counted from the perfect crystal's valence edge. One with little share near the defect is the host's. The cell's charge bends the bands, and so shifts them by tenths of an eV or more. A route is a chain of hops that carries the defect on without end, at least partly along the named direction, and its migration barrier is its highest point over that defect's lowest form. Of the host's atoms only Hf was sent from site to site, so forms and routes with antisites weren't sought, though any that turned up count. They could raise or lower the barrier. The clean boundary has the crystal's composition, and a strongly bound defect may mean that a real one doesn't. Each migration barrier counts from the lowest state in its own cell, so where the boundary binds the mover it can have a higher one than the crystal and still carry more.", "known_errors": "In random cases with a gap, a second search, twice as hard and on another potential, changed the easiest direction's value by 0.14 eV on average (10% of the mean value), and by over 0.1 eV in 2 of 12, and the other direction's by 0.05 eV on average (3% of the mean value), and by over 0.1 eV in 1 of 10. In tests, mostly of metals' grain boundaries, a new search in a cell of about twice the area changed the easiest direction's value by 0.15 eV on average (8% of the mean value), and by over 0.1 eV in 7 of 12, and the other direction's by 0.13 eV on average (6% of the mean value), and by over 0.1 eV in 3 of 11. One ordered boundary or interface at 0 K isn't a real one, which is more disordered and has many routes.", "lab_check": "This sort missed its lab check, of migration barriers in oxides. The mean error of r²SCAN was 2.69 eV for 6 measured activation energies, none in HfO₂ (75% of their size, with all of ours too low). Differences between movers in one oxide were off by 2.33 eV, or 166% of their measured size. A measured one can include the cost of forming the defect, which a migration barrier doesn't.", "clean_boundary": {"method": "r²SCAN", "crystal": "monoclinic", "disorientation_deg": 105.09, "energy_J_m2": 0.937, "excess_volume_A": -0.03, "work_of_separation_J_m2": 1.58, "roomiest_hole_radius_A": 2.1, "roomiest_hole_radius_in_the_bulk_A": 2.03, "repeat_in_coincidence_cells": 1, "found_by": "A search of 1,698 trials on interatomic potentials, ranked by the learned PET-MAD, varied the grains' slide, the boundary's number of atoms and its repeat, at the crystal's composition. r²SCAN relaxed the lowest candidates, and this is the lowest of those that ended soundly, or the simplest that ties with it.", "electron's_potential_in_the_upper_grain_over_the_lower_eV": 0.12}, "gap_of_the_perfect_crystal_eV": {"r²SCAN": 4.59, "HSE06": 5.68, "DD-PBE0": 6.15, "PBEsol": 4.0}, "doubts": ["Some of these results are doubtful; see the notes after them."], "in_the_perfect_crystal": [{"defect": "the Hf vacancy", "searched": {"PET-MAD": {"starts": 5, "forms": 8, "paths": 103}, "r²SCAN": {"forms": 8, "paths": 3, "further_tops_looked_at": 1}}, "forms": [{"form": "A", "emptiest_Hf_site_before_it_was_emptied": {"neighbours_A": {"O": [2.04, 2.05, 2.14, 2.14, 2.16, 2.24, 2.25]}, "next_atom_beyond_those_A": 3.31, "Voronoi_volume_A3": 9.2}, "nearest_atom_to_that_site_now_A": 2.14, "levels": {"r²SCAN": {"highest_filled": {"eV": 0.33, "share_near_the_defect": 0.71}, "lowest_empty": {"eV": 4.63, "share_near_the_defect": 0.01}}, "HSE06": {"highest_filled": {"eV": 0.35, "share_near_the_defect": 0.71}, "lowest_empty": {"eV": 5.72, "share_near_the_defect": 0.01}}}, "over_the_lowest_form_eV": {"r²SCAN": 0.0}}, {"form": "B", "emptiest_Hf_site_before_it_was_emptied": {"neighbours_A": {"O": [2.04, 2.05, 2.14, 2.14, 2.16, 2.24, 2.25]}, "next_atom_beyond_those_A": 3.31, "Voronoi_volume_A3": 9.2}, "nearest_atom_to_that_site_now_A": 2.19, "host_atoms_well_off_their_sites": 1, "levels": {"r²SCAN": {"highest_filled": {"eV": 0.07, "share_near_the_defect": 0.35}, "lowest_empty": {"eV": 4.64, "share_near_the_defect": 0.02}}}, "over_the_lowest_form_eV": {"r²SCAN": 1.12}}, {"form": "C", "emptiest_Hf_site_before_it_was_emptied": {"neighbours_A": {"O": [2.04, 2.05, 2.14, 2.14, 2.16, 2.24, 2.25]}, "next_atom_beyond_those_A": 3.31, "Voronoi_volume_A3": 9.2}, "nearest_atom_to_that_site_now_A": 2.08, "host_atoms_well_off_their_sites": 1, "levels": {"r²SCAN": {"highest_filled": {"eV": 0.25, "share_near_the_defect": 0.54}, "lowest_empty": {"eV": 4.61, "share_near_the_defect": 0.02}}}, "over_the_lowest_form_eV": {"r²SCAN": 1.18}}, {"form": "D", "emptiest_Hf_site_before_it_was_emptied": {"neighbours_A": {"O": [2.04, 2.05, 2.14, 2.14, 2.16, 2.24, 2.25]}, "next_atom_beyond_those_A": 3.31, "Voronoi_volume_A3": 9.2}, "nearest_atom_to_that_site_now_A": 2.12, "host_atoms_well_off_their_sites": 1, "levels": {"r²SCAN": {"highest_filled": {"eV": 0.2, "share_near_the_defect": 0.62}, "lowest_empty": {"eV": 4.63, "share_near_the_defect": 0.01}}}, "over_the_lowest_form_eV": {"r²SCAN": 1.72}}, {"form": "E", "emptiest_Hf_site_before_it_was_emptied": {"neighbours_A": {"O": [2.04, 2.05, 2.14, 2.14, 2.16, 2.24, 2.25]}, "next_atom_beyond_those_A": 3.31, "Voronoi_volume_A3": 9.2}, "nearest_atom_to_that_site_now_A": 2.16, "host_atoms_well_off_their_sites": 1, "levels": {"r²SCAN": {"highest_filled": {"eV": 0.35, "share_near_the_defect": 0.68}, "lowest_empty": {"eV": 4.62, "share_near_the_defect": 0.02}}}, "over_the_lowest_form_eV": {"r²SCAN": 2.38}}, {"form": "F", "emptiest_Hf_site_before_it_was_emptied": {"neighbours_A": {"O": [2.04, 2.05, 2.14, 2.14, 2.16, 2.24, 2.25]}, "next_atom_beyond_those_A": 3.31, "Voronoi_volume_A3": 9.2}, "nearest_atom_to_that_site_now_A": 2.03, "host_atoms_well_off_their_sites": 1, "levels": {"r²SCAN": {"highest_filled": {"eV": 0.19, "share_near_the_defect": 0.1}, "lowest_empty": {"eV": 4.63, "share_near_the_defect": 0.01}}}, "over_the_lowest_form_eV": {"r²SCAN": 3.02}}, {"form": "G", "emptiest_Hf_site_before_it_was_emptied": {"neighbours_A": {"O": [2.04, 2.05, 2.14, 2.14, 2.16, 2.24, 2.25]}, "next_atom_beyond_those_A": 3.31, "Voronoi_volume_A3": 9.2}, "nearest_atom_to_that_site_now_A": 2.08, "host_atoms_well_off_their_sites": 1, "levels": {"r²SCAN": {"highest_filled": {"eV": 0.31, "share_near_the_defect": 0.05}, "lowest_empty": {"eV": 4.63, "share_near_the_defect": 0.02}}}, "over_the_lowest_form_eV": {"r²SCAN": 4.44}}], "main_hops": [{"hop": 1, "between_forms": ["A", "B"], "atoms_that_move_A": [["Hf", 1.56]], "Hf_at_the_top": {"neighbours_A": {"O": [1.95, 1.98, 2.03, 2.13, 2.37]}, "next_atom_beyond_those_A": 2.69, "Voronoi_volume_A3": 10.4, "Bader_charge_e": 2.69}, "levels": {"r²SCAN": {"highest_filled": {"eV": 0.3, "share_near_the_defect": 0.73}, "lowest_empty": {"eV": 4.64, "share_near_the_defect": 0.02}}}, "top_over_its_two_ends_eV": {"r²SCAN": [1.86, 0.74]}, "top_over_the_lowest_form_eV": {"r²SCAN": 1.86}}, {"hop": 2, "between_forms": ["B", "B"], "atoms_that_move_A": [["Hf", 1.63]], "Hf_at_the_top": {"neighbours_A": {"O": [1.99, 1.99, 2.02, 2.02, 2.36, 2.36]}, "next_atom_beyond_those_A": 3.07, "Voronoi_volume_A3": 9.7, "Bader_charge_e": 2.67}, "levels": {"r²SCAN": {"highest_filled": {"eV": 0.11, "share_near_the_defect": 0.43}, "lowest_empty": {"eV": 4.63, "share_near_the_defect": 0.08}}}, "top_over_its_two_ends_eV": {"r²SCAN": [0.79, 0.79]}, "top_over_the_lowest_form_eV": {"r²SCAN": 1.91}}, {"hop": 3, "between_forms": ["A", "A"], "atoms_that_move_A": [["Hf", 2.9]], "Hf_at_the_top": {"neighbours_A": {"O": [1.86, 1.92, 2.0, 2.33]}, "next_atom_beyond_those_A": 2.75, "Voronoi_volume_A3": 11.4, "Bader_charge_e": 2.65}, "levels": {"r²SCAN": {"highest_filled": {"eV": 0.22, "share_near_the_defect": 0.61}, "lowest_empty": {"eV": 4.64, "share_near_the_defect": 0.01}}, "HSE06": {"highest_filled": {"eV": 0.23, "share_near_the_defect": 0.62}, "lowest_empty": {"eV": 5.73, "share_near_the_defect": 0.01}}}, "top_over_its_two_ends_eV": {"r²SCAN": [2.22, 2.22]}, "top_over_the_lowest_form_eV": {"r²SCAN": 2.22}}], "lowest_route_in_any_direction": {"hops_in_a_repeat": 4, "repeat_A": 5.29, "highest_hop": 3, "migration_barrier_eV": {"r²SCAN": 2.22, "HSE06": 2.23, "DD-PBE0": 2.22, "PBEsol": 2.15}}}], "at_the_boundary": [{"defect": "the Hf vacancy", "searched": {"PET-MAD": {"starts": 44, "forms": 46, "paths": 166}, "r²SCAN": {"forms": 25, "paths": 8, "further_tops_looked_at": 20}}, "forms": [{"form": "A", "emptiest_Hf_site_before_it_was_emptied": {"height_A": 0.8, "neighbours_A": {"O": [2.08, 2.08, 2.12, 2.16, 2.18, 2.2, 2.3]}, "next_atom_beyond_those_A": 3.34, "Voronoi_volume_A3": 9.4}, "nearest_atom_to_that_site_now_A": 2.18, "host_atoms_well_off_their_sites": 1, "levels": {"r²SCAN": {"highest_filled": {"eV": 0.82, "share_near_the_defect": 0.44}, "lowest_empty": {"eV": 4.27, "share_near_the_defect": 0.0}}, "HSE06": {"highest_filled": {"eV": 0.87, "share_near_the_defect": 0.44}, "lowest_empty": {"eV": 5.33, "share_near_the_defect": 0.0}}}, "over_the_lowest_form_eV": {"r²SCAN": 0.0}}, {"form": "B", "emptiest_Hf_site_before_it_was_emptied": {"height_A": 1.01, "neighbours_A": {"O": [2.1, 2.11, 2.13, 2.18, 2.18, 2.2, 2.21]}, "next_atom_beyond_those_A": 3.26, "Voronoi_volume_A3": 9.7}, "nearest_atom_to_that_site_now_A": 2.35, "levels": {"r²SCAN": {"highest_filled": {"eV": 0.74, "share_near_the_defect": 0.48}, "lowest_empty": {"eV": 4.29, "share_near_the_defect": 0.0}}}, "over_the_lowest_form_eV": {"r²SCAN": 0.08}}, {"form": "C", "emptiest_Hf_site_before_it_was_emptied": {"height_A": 1.01, "neighbours_A": {"O": [2.1, 2.11, 2.13, 2.18, 2.18, 2.2, 2.21]}, "next_atom_beyond_those_A": 3.26, "Voronoi_volume_A3": 9.7}, "nearest_atom_to_that_site_now_A": 2.16, "host_atoms_well_off_their_sites": 1, "levels": {"r²SCAN": {"highest_filled": {"eV": 0.79, "share_near_the_defect": 0.5}, "lowest_empty": {"eV": 4.29, "share_near_the_defect": 0.0}}}, "over_the_lowest_form_eV": {"r²SCAN": 0.24}}, {"form": "D", "emptiest_Hf_site_before_it_was_emptied": {"height_A": 0.8, "neighbours_A": {"O": [2.08, 2.08, 2.12, 2.16, 2.18, 2.2, 2.3]}, "next_atom_beyond_those_A": 3.34, "Voronoi_volume_A3": 9.4}, "nearest_atom_to_that_site_now_A": 2.1, "host_atoms_well_off_their_sites": 1, "levels": {"r²SCAN": {"highest_filled": {"eV": 0.79, "share_near_the_defect": 0.37}, "lowest_empty": {"eV": 4.31, "share_near_the_defect": 0.0}}}, "over_the_lowest_form_eV": {"r²SCAN": 0.37}}, {"form": "E", "emptiest_Hf_site_before_it_was_emptied": {"height_A": 2.45, "neighbours_A": {"O": [2.03, 2.07, 2.09, 2.11, 2.15, 2.2]}, "next_atom_beyond_those_A": 2.75, "Voronoi_volume_A3": 9.8}, "nearest_atom_to_that_site_now_A": 2.23, "levels": {"r²SCAN": {"highest_filled": {"eV": 0.83, "share_near_the_defect": 0.61}, "lowest_empty": {"eV": 4.33, "share_near_the_defect": 0.0}}}, "over_the_lowest_form_eV": {"r²SCAN": 0.5}}, {"form": "F", "emptiest_Hf_site_before_it_was_emptied": {"height_A": 1.01, "neighbours_A": {"O": [2.1, 2.11, 2.13, 2.18, 2.18, 2.2, 2.21]}, "next_atom_beyond_those_A": 3.26, "Voronoi_volume_A3": 9.7}, "nearest_atom_to_that_site_now_A": 2.25, "host_atoms_well_off_their_sites": 1, "levels": {"r²SCAN": {"highest_filled": {"eV": 0.76, "share_near_the_defect": 0.52}, "lowest_empty": {"eV": 4.29, "share_near_the_defect": 0.0}}}, "over_the_lowest_form_eV": {"r²SCAN": 0.51}}, {"form": "G", "emptiest_Hf_site_before_it_was_emptied": {"height_A": 2.45, "neighbours_A": {"O": [2.03, 2.07, 2.09, 2.11, 2.15, 2.2]}, "next_atom_beyond_those_A": 2.75, "Voronoi_volume_A3": 9.8}, "nearest_atom_to_that_site_now_A": 2.2, "levels": {"r²SCAN": {"highest_filled": {"eV": 0.9, "share_near_the_defect": 0.59}, "lowest_empty": {"eV": 4.33, "share_near_the_defect": 0.0}}}, "over_the_lowest_form_eV": {"r²SCAN": 0.61}}, {"form": "H", "emptiest_Hf_site_before_it_was_emptied": {"height_A": 0.8, "neighbours_A": {"O": [2.08, 2.08, 2.12, 2.16, 2.18, 2.2, 2.3]}, "next_atom_beyond_those_A": 3.34, "Voronoi_volume_A3": 9.4}, "nearest_atom_to_that_site_now_A": 1.99, "host_atoms_well_off_their_sites": 1, "levels": {"r²SCAN": {"highest_filled": {"eV": 0.77, "share_near_the_defect": 0.4}, "lowest_empty": {"eV": 4.29, "share_near_the_defect": 0.0}}}, "over_the_lowest_form_eV": {"r²SCAN": 0.68}}, {"form": "I", "emptiest_Hf_site_before_it_was_emptied": {"height_A": 1.84, "neighbours_A": {"O": [2.03, 2.1, 2.17, 2.18, 2.21, 2.22, 2.22]}, "next_atom_beyond_those_A": 3.26, "Voronoi_volume_A3": 9.5}, "nearest_atom_to_that_site_now_A": 2.19, "host_atoms_well_off_their_sites": 1, "levels": {"r²SCAN": {"highest_filled": {"eV": 0.75, "share_near_the_defect": 0.72}, "lowest_empty": {"eV": 4.31, "share_near_the_defect": 0.0}}}, "over_the_lowest_form_eV": {"r²SCAN": 0.79}}, {"form": "J", "emptiest_Hf_site_before_it_was_emptied": {"height_A": 2.05, "neighbours_A": {"O": [2.05, 2.08, 2.13, 2.18, 2.2, 2.24, 2.25]}, "next_atom_beyond_those_A": 3.19, "Voronoi_volume_A3": 9.5}, "nearest_atom_to_that_site_now_A": 2.21, "levels": {"r²SCAN": {"highest_filled": {"eV": 0.93, "share_near_the_defect": 0.63}, "lowest_empty": {"eV": 4.34, "share_near_the_defect": 0.0}}}, "over_the_lowest_form_eV": {"r²SCAN": 1.3}}, {"form": "K", "emptiest_Hf_site_before_it_was_emptied": {"height_A": 0.8, "neighbours_A": {"O": [2.08, 2.08, 2.12, 2.16, 2.18, 2.2, 2.3]}, "next_atom_beyond_those_A": 3.34, "Voronoi_volume_A3": 9.4}, "nearest_atom_to_that_site_now_A": 1.98, "host_atoms_well_off_their_sites": 3, "levels": {"r²SCAN": {"highest_filled": {"eV": 0.72, "share_near_the_defect": 0.04}, "lowest_empty": {"eV": 4.29, "share_near_the_defect": 0.0}}}, "over_the_lowest_form_eV": {"r²SCAN": 1.71}}, {"form": "L", "emptiest_Hf_site_before_it_was_emptied": {"height_A": 1.01, "neighbours_A": {"O": [2.1, 2.11, 2.13, 2.18, 2.18, 2.2, 2.21]}, "next_atom_beyond_those_A": 3.26, "Voronoi_volume_A3": 9.7}, "nearest_atom_to_that_site_now_A": 1.98, "host_atoms_well_off_their_sites": 2, "levels": {"r²SCAN": {"highest_filled": {"eV": 0.76, "share_near_the_defect": 0.01}, "lowest_empty": {"eV": 4.3, "share_near_the_defect": 0.0}}}, "over_the_lowest_form_eV": {"r²SCAN": 1.84}}, {"form": "M", "emptiest_Hf_site_before_it_was_emptied": {"height_A": 1.84, "neighbours_A": {"O": [2.03, 2.1, 2.17, 2.18, 2.21, 2.22, 2.22]}, "next_atom_beyond_those_A": 3.26, "Voronoi_volume_A3": 9.5}, "nearest_atom_to_that_site_now_A": 2.21, "levels": {"r²SCAN": {"highest_filled": {"eV": 0.91, "share_near_the_defect": 0.04}, "lowest_empty": {"eV": 4.27, "share_near_the_defect": 0.0}}}, "over_the_lowest_form_eV": {"r²SCAN": 2.04}}, {"form": "N", "emptiest_Hf_site_before_it_was_emptied": {"height_A": 2.05, "neighbours_A": {"O": [2.05, 2.08, 2.13, 2.18, 2.2, 2.24, 2.25]}, "next_atom_beyond_those_A": 3.19, "Voronoi_volume_A3": 9.5}, "nearest_atom_to_that_site_now_A": 2.2, "host_atoms_well_off_their_sites": 1, "levels": {"r²SCAN": {"highest_filled": {"eV": 0.82, "share_near_the_defect": 0.29}, "lowest_empty": {"eV": 4.32, "share_near_the_defect": 0.0}}}, "over_the_lowest_form_eV": {"r²SCAN": 2.18}}], "main_hops": [{"hop": 1, "between_forms": ["L", "B"], "atoms_that_move_A": [["Hf", 1.62], ["O", 1.35]], "Hf_at_the_top": {"height_A": 0.23, "neighbours_A": {"O": [1.89, 1.96, 1.99, 2.03]}, "next_atom_beyond_those_A": 3.08, "Voronoi_volume_A3": 12.2, "Bader_charge_e": 2.63}, "levels": {"r²SCAN": {"highest_filled": {"eV": 0.64, "share_near_the_defect": 0.72}, "lowest_empty": {"eV": 4.29, "share_near_the_defect": 0.0}}}, "top_over_its_two_ends_eV": {"r²SCAN": [0.07, 1.83]}, "top_over_the_lowest_form_eV": {"r²SCAN": 1.91}}, {"hop": 2, "between_forms": ["A", "K"], "atoms_that_move_A": [["Hf", 1.62], ["O", 1.44], ["O", 1.02]], "Hf_at_the_top": {"height_A": 1.58, "neighbours_A": {"O": [1.9, 1.97, 2.01]}, "next_atom_beyond_those_A": 2.3, "Voronoi_volume_A3": 11.5, "Bader_charge_e": 2.64}, "levels": {"r²SCAN": {"highest_filled": {"eV": 0.78, "share_near_the_defect": 0.53}, "lowest_empty": {"eV": 4.28, "share_near_the_defect": 0.0}}}, "top_over_its_two_ends_eV": {"r²SCAN": [1.95, 0.24]}, "top_over_the_lowest_form_eV": {"r²SCAN": 1.95}}, {"hop": 3, "between_forms": ["N", "J"], "atoms_that_move_A": [["Hf", 1.66], ["O", 0.82]], "Hf_at_the_top": {"height_A": 1.66, "neighbours_A": {"O": [2.02, 2.02, 2.05, 2.12, 2.3, 2.46]}, "next_atom_beyond_those_A": 2.91, "Voronoi_volume_A3": 10.9, "Bader_charge_e": 2.71}, "levels": {"r²SCAN": {"highest_filled": {"eV": 0.83, "share_near_the_defect": 0.48}, "lowest_empty": {"eV": 4.32, "share_near_the_defect": 0.0}}}, "top_over_its_two_ends_eV": {"r²SCAN": [0.43, 1.31]}, "top_over_the_lowest_form_eV": {"r²SCAN": 2.61}}, {"hop": 4, "between_forms": ["M", "N"], "atoms_that_move_A": [["Hf", 1.68]], "Hf_at_the_top": {"height_A": 2.18, "neighbours_A": {"O": [1.98, 2.0, 2.02, 2.05, 2.34, 2.55]}, "next_atom_beyond_those_A": 2.98, "Voronoi_volume_A3": 11.0, "Bader_charge_e": 2.71}, "levels": {"r²SCAN": {"highest_filled": {"eV": 0.84, "share_near_the_defect": 0.05}, "lowest_empty": {"eV": 4.27, "share_near_the_defect": 0.0}}}, "top_over_its_two_ends_eV": {"r²SCAN": [0.63, 0.48]}, "top_over_the_lowest_form_eV": {"r²SCAN": 2.67}}, {"hop": 5, "between_forms": ["K", "B"], "atoms_that_move_A": [["Hf", 1.92], ["O", 1.41], ["O", 0.83]], "Hf_at_the_top": {"height_A": 1.62, "neighbours_A": {"O": [1.88, 1.91, 1.93]}, "next_atom_beyond_those_A": 2.31, "Voronoi_volume_A3": 12.6, "Bader_charge_e": 2.62}, "levels": {"r²SCAN": {"highest_filled": {"eV": 0.77, "share_near_the_defect": 0.57}, "lowest_empty": {"eV": 4.31, "share_near_the_defect": 0.0}}, "HSE06": {"highest_filled": {"eV": 0.84, "share_near_the_defect": 0.58}, "lowest_empty": {"eV": 5.37, "share_near_the_defect": 0.0}}}, "top_over_its_two_ends_eV": {"r²SCAN": [0.97, 2.6]}, "top_over_the_lowest_form_eV": {"r²SCAN": 2.68}}, {"hop": 6, "between_forms": ["I", "B"], "atoms_that_move_A": [["Hf", 3.03], ["O", 1.46], ["O", 0.89], ["O", 0.81]], "Hf_at_the_top": {"height_A": 0.51, "neighbours_A": {"O": [1.89, 1.98, 2.0, 2.12, 2.49]}, "next_atom_beyond_those_A": 2.94, "Voronoi_volume_A3": 11.6, "Bader_charge_e": 2.67}, "levels": {"r²SCAN": {"highest_filled": {"eV": 0.69, "share_near_the_defect": 0.85}, "lowest_empty": {"eV": 4.3, "share_near_the_defect": 0.0}}, "HSE06": {"highest_filled": {"eV": 0.74, "share_near_the_defect": 0.86}, "lowest_empty": {"eV": 5.36, "share_near_the_defect": 0.0}}}, "top_over_its_two_ends_eV": {"r²SCAN": [2.32, 3.02]}, "top_over_the_lowest_form_eV": {"r²SCAN": 3.11}}], "lowest_route_along_[101]": {"hops_in_a_repeat": 4, "repeat_A": {"[101]": 6.73, "normal to [101]": 0.0}, "highest_hop": 5, "migration_barrier_eV": {"r²SCAN": 2.68, "HSE06": 2.8, "DD-PBE0": 2.78, "PBEsol": 2.53}}, "lowest_route_along_the_normal_to_[101]": {"hops_in_a_repeat": 7, "repeat_A": {"[101]": 3.5, "normal to [101]": 6.53}, "highest_hop": 6, "migration_barrier_eV": {"r²SCAN": 3.11, "HSE06": 3.08, "DD-PBE0": 3.06, "PBEsol": 3.05}}}], "result": {"in the perfect crystal": {"migration_barrier_eV": {"r²SCAN": 2.22, "HSE06": 2.23, "DD-PBE0": 2.22, "PBEsol": 2.15}}, "along [101]": {"migration_barrier_eV": {"r²SCAN": 2.68, "HSE06": 2.8, "DD-PBE0": 2.78, "PBEsol": 2.53}}, "along the normal to [101]": {"migration_barrier_eV": {"r²SCAN": 3.11, "HSE06": 3.08, "DD-PBE0": 3.06, "PBEsol": 3.05}}, "easiest_direction_less_the_perfect_crystal_eV": {"r²SCAN": 0.47, "HSE06": 0.57, "DD-PBE0": 0.56, "PBEsol": 0.38}, "agreement": "The methods agree on the sign. In r²SCAN, HSE06, DD-PBE0 and PBEsol the migration barrier is higher along the boundary. They span 0.19 eV, or 33% of the largest. A charged cell gives no segregation energy, so this doesn't say whether the boundary carries more or less than the crystal. A barrier can be higher only because the defect is bound.", "log10_rates": {"about": "The common logarithm of (kT/h) exp(−E/kT), per second, with that migration barrier as E. The prefactor is assumed, and entropies and correlation are left out, so it may be off by a few powers of ten. It's for a defect that is already there.", "at_400_C": {"easiest direction": {"r²SCAN": -6.9, "HSE06": -7.8, "DD-PBE0": -7.7, "PBEsol": -5.8, "spread": 2.0}, "perfect crystal": {"r²SCAN": -3.5, "HSE06": -3.5, "DD-PBE0": -3.5, "PBEsol": -2.9, "spread": 0.6}}, "at_1000_C": {"easiest direction": {"r²SCAN": 2.8, "HSE06": 2.3, "DD-PBE0": 2.4, "PBEsol": 3.4, "spread": 1.1}, "perfect crystal": {"r²SCAN": 4.6, "HSE06": 4.6, "DD-PBE0": 4.6, "PBEsol": 4.9, "spread": 0.3}}}}, "structures": {"of": "the Hf vacancy, at the boundary, relaxed in r²SCAN", "cell_A": [[10.2331, -6.5272, 0.0], [9.9524, 6.5272, 0.0], [3.0351, 1.2752, 31.4417]], "boundary_at_z_A": 15.72, "symbols": "O O O O O O O O O O O O O O O O O O O O O O O O O O O O O O O O O Hf Hf Hf Hf Hf Hf Hf Hf Hf Hf Hf Hf Hf Hf Hf O O O O O O O O O O O O O O O O O O O O O O O O O O O O O O O O O O O O O O O O O O O O O O O O O O O O O O O O O O O O O O O O O O O O O O O O O O O O O O O O O O O O O O O O O O O O O O O O O O O O O O O O O O O O O O O O O O O O O O O O O O O O O O O O O O O O O O O O O O O O O O O O O O O O O O O O O O O O O O O O O O O O O O O O O O O O O O O O O O O O O O O O O O O O O O O O O O O O O O O O O O O O O O O Hf Hf Hf Hf Hf Hf Hf Hf Hf Hf Hf Hf Hf Hf Hf Hf Hf Hf Hf Hf Hf Hf Hf Hf Hf Hf Hf Hf Hf Hf Hf Hf Hf Hf Hf Hf Hf Hf Hf Hf Hf Hf Hf Hf Hf Hf Hf Hf Hf Hf Hf Hf Hf Hf Hf Hf Hf Hf Hf Hf Hf Hf Hf Hf Hf Hf Hf Hf Hf Hf Hf Hf Hf Hf Hf Hf Hf Hf Hf Hf Hf Hf Hf Hf Hf Hf Hf Hf Hf Hf Hf Hf Hf Hf Hf Hf Hf Hf Hf Hf Hf Hf Hf Hf", "lowest_form_A": [[1.64, 0.7, 0.04], [6.51, 3.79, 0.26], [9.49, 5.94, 0.46], [11.15, 6.3, 28.29], [6.61, 3.23, 28.53], [6.54, 7.48, 28.91], [9.45, 7.44, 29.64], [9.53, 3.21, 29.77], [4.9, 4.57, 30.09], [7.65, 5.57, 30.31], [7.56, 2.6, 31.12], [8.37, 0.7, 0.04], [13.23, 3.79, 0.26], [16.22, 5.94, 0.46], [17.88, 6.3, 28.29], [13.34, 3.23, 28.53], [13.27, 7.48, 28.91], [16.18, 7.44, 29.64], [16.26, 3.21, 29.77], [11.63, 4.57, 30.09], [14.38, 5.57, 30.31], [14.29, 2.6, 31.12], [15.1, 0.7, 0.04], [19.96, 3.79, 0.26], [22.94, 5.94, 0.46], [24.6, 6.3, 28.29], [20.07, 3.23, 28.53], [20.0, 7.48, 28.91], [22.9, 7.44, 29.64], [22.98, 3.21, 29.77], [18.35, 4.57, 30.09], [21.11, 5.57, 30.31], [21.02, 2.6, 31.12], [6.44, 1.58, 0.52], [6.33, 5.41, 28.83], [8.05, 1.82, 29.11], [4.75, 2.41, 29.32], [9.6, 5.37, 29.49], [13.17, 1.58, 0.52], [13.06, 5.41, 28.83], [14.78, 1.82, 29.11], [11.48, 2.41, 29.32], [16.33, 5.37, 29.49], [19.9, 1.58, 0.52], [19.79, 5.41, 28.83], [21.51, 1.82, 29.11], [18.21, 2.41, 29.32], [23.06, 5.37, 29.49], [3.47, 3.58, 1.22], [6.69, 5.9, 1.57], [8.0, 2.43, 1.82], [5.22, 1.62, 2.14], [4.48, 5.58, 2.78], [8.43, 4.74, 3.16], [3.01, 1.32, 3.41], [6.26, 3.62, 3.81], [6.91, 1.17, 4.3], [3.45, 3.48, 4.7], [7.96, 6.56, 4.88], [5.14, 5.77, 5.28], [7.99, 3.15, 5.95], [5.19, 2.32, 6.31], [9.69, 5.44, 6.54], [3.0, 1.21, 6.95], [6.88, 5.29, 7.39], [6.93, 1.06, 7.84], [4.7, 4.16, 8.03], [8.62, 3.36, 8.42], [4.73, 0.73, 9.08], [5.17, 6.45, 9.46], [6.44, 3.02, 9.67], [9.71, 5.32, 10.1], [3.63, 2.88, 10.53], [6.9, 5.18, 10.97], [8.2, 1.73, 11.17], [5.37, 0.94, 11.55], [4.68, 4.9, 12.21], [8.66, 4.01, 12.56], [3.2, 0.6, 12.82], [6.45, 2.92, 13.11], [7.1, 0.5, 13.7], [3.52, 2.74, 14.06], [8.19, 5.84, 14.2], [5.34, 5.04, 14.68], [5.36, 2.13, 15.51], [8.14, 2.53, 15.39], [10.17, 4.48, 16.02], [5.7, 7.46, 15.31], [10.07, 6.95, 17.09], [6.33, 4.58, 17.22], [8.63, 1.58, 17.61], [4.7, 2.49, 17.93], [8.62, 4.74, 18.6], [4.68, 5.71, 18.88], [6.88, 2.61, 19.16], [6.88, 6.86, 19.55], [2.98, 2.77, 20.19], [9.66, 6.99, 20.43], [5.18, 3.91, 20.67], [7.93, 4.76, 21.06], [11.83, 7.28, 21.7], [4.7, 1.56, 22.09], [10.13, 5.01, 22.32], [6.87, 2.7, 22.68], [6.19, 5.13, 23.23], [9.65, 2.83, 23.58], [8.37, 6.26, 23.81], [11.16, 7.14, 24.18], [5.09, 3.11, 24.84], [7.91, 3.92, 25.21], [6.62, 7.4, 25.44], [10.1, 5.08, 25.77], [9.4, 7.51, 26.35], [6.16, 5.22, 26.68], [8.36, 2.13, 26.98], [4.42, 2.98, 27.36], [8.37, 5.27, 27.9], [10.2, 3.58, 1.22], [13.42, 5.9, 1.57], [14.73, 2.43, 1.82], [11.94, 1.62, 2.14], [11.21, 5.58, 2.78], [15.16, 4.74, 3.16], [9.74, 1.32, 3.41], [12.99, 3.62, 3.81], [13.64, 1.17, 4.3], [10.18, 3.48, 4.7], [14.68, 6.56, 4.88], [11.86, 5.77, 5.28], [14.71, 3.15, 5.96], [11.92, 2.32, 6.32], [16.42, 5.44, 6.54], [9.74, 1.21, 6.96], [13.61, 5.28, 7.39], [13.66, 1.07, 7.85], [11.44, 4.16, 8.04], [15.35, 3.36, 8.44], [11.47, 0.73, 9.09], [11.89, 6.44, 9.47], [13.17, 3.02, 9.69], [16.44, 5.32, 10.1], [10.36, 2.86, 10.52], [13.61, 5.18, 11.0], [14.92, 1.74, 11.24], [12.12, 0.95, 11.58], [11.42, 4.82, 12.28], [15.36, 4.06, 12.59], [9.94, 0.59, 12.82], [13.23, 2.89, 13.23], [13.81, 0.45, 13.78], [10.29, 2.73, 14.06], [14.97, 5.83, 14.4], [12.11, 5.22, 14.72], [12.12, 2.16, 15.55], [14.8, 3.35, 15.74], [16.91, 4.61, 16.08], [13.38, 6.86, 16.31], [16.46, 6.87, 16.93], [13.16, 4.53, 17.37], [15.45, 1.53, 17.62], [11.4, 2.52, 17.95], [15.35, 4.88, 18.52], [11.47, 5.7, 18.92], [13.63, 2.6, 19.18], [13.61, 6.86, 19.54], [9.7, 2.73, 20.18], [16.4, 6.98, 20.43], [11.9, 3.88, 20.69], [14.69, 4.74, 21.04], [18.56, 7.23, 21.7], [11.42, 1.56, 22.1], [16.85, 5.0, 22.3], [13.59, 2.7, 22.69], [12.92, 5.14, 23.21], [16.38, 2.84, 23.59], [15.11, 6.25, 23.81], [17.89, 7.13, 24.18], [11.82, 3.12, 24.84], [14.63, 3.92, 25.21], [13.35, 7.4, 25.43], [16.83, 5.08, 25.77], [16.13, 7.51, 26.35], [12.89, 5.22, 26.68], [15.08, 2.13, 26.99], [11.14, 2.98, 27.36], [15.1, 5.27, 27.9], [16.93, 3.58, 1.22], [20.15, 5.9, 1.57], [21.46, 2.43, 1.82], [18.67, 1.62, 2.14], [17.94, 5.58, 2.78], [21.89, 4.74, 3.16], [16.47, 1.32, 3.41], [19.71, 3.62, 3.81], [20.37, 1.17, 4.3], [16.9, 3.48, 4.7], [21.41, 6.56, 4.89], [18.59, 5.77, 5.28], [21.44, 3.16, 5.95], [18.64, 2.32, 6.31], [23.15, 5.44, 6.53], [16.46, 1.21, 6.95], [20.34, 5.28, 7.39], [20.39, 1.06, 7.84], [18.16, 4.16, 8.04], [22.08, 3.36, 8.42], [18.2, 0.73, 9.07], [18.63, 6.43, 9.45], [19.9, 3.03, 9.66], [23.16, 5.32, 10.07], [17.09, 2.88, 10.53], [20.35, 5.18, 10.98], [21.64, 1.75, 11.2], [18.84, 0.96, 11.55], [18.16, 4.88, 12.23], [22.09, 4.06, 12.55], [16.65, 0.62, 12.76], [19.88, 2.93, 13.19], [20.57, 0.49, 13.78], [17.02, 2.85, 14.05], [21.69, 5.74, 14.42], [18.83, 5.26, 14.72], [18.72, 1.98, 15.58], [21.56, 2.7, 15.42], [23.53, 4.58, 16.05], [20.23, 6.91, 16.22], [23.23, 6.88, 16.99], [19.94, 4.58, 17.26], [22.2, 2.02, 17.77], [18.12, 2.5, 17.93], [22.07, 4.92, 18.54], [18.16, 5.68, 18.85], [20.29, 2.65, 19.21], [20.32, 6.85, 19.51], [16.41, 2.76, 20.11], [23.11, 6.98, 20.45], [18.59, 3.93, 20.68], [21.4, 4.74, 21.03], [25.29, 7.26, 21.71], [18.14, 1.58, 22.08], [23.59, 5.01, 22.28], [20.31, 2.71, 22.68], [19.66, 5.13, 23.22], [23.12, 2.85, 23.58], [21.84, 6.25, 23.81], [24.62, 7.13, 24.18], [18.55, 3.11, 24.84], [21.37, 3.92, 25.21], [20.08, 7.39, 25.44], [23.56, 5.08, 25.77], [22.86, 7.51, 26.35], [19.62, 5.22, 26.68], [21.82, 2.13, 26.98], [17.87, 2.98, 27.36], [21.83, 5.27, 27.9], [4.77, 5.14, 0.73], [8.28, 4.44, 1.13], [3.26, 1.53, 1.25], [6.41, 5.66, 3.7], [8.21, 2.7, 3.98], [4.96, 2.06, 4.16], [3.22, 5.67, 4.4], [3.19, 3.24, 6.86], [4.95, 0.32, 7.12], [4.93, 6.18, 7.31], [6.69, 3.26, 7.55], [6.66, 0.82, 10.01], [4.92, 4.44, 10.27], [8.41, 3.76, 10.46], [3.44, 0.84, 10.72], [6.67, 4.96, 13.16], [8.38, 2.04, 13.39], [5.16, 1.38, 13.62], [3.44, 4.88, 13.83], [3.41, 2.4, 16.33], [4.97, 5.96, 16.56], [6.72, 2.46, 16.95], [6.73, 4.82, 19.32], [8.41, 1.23, 19.68], [4.92, 1.91, 19.85], [9.85, 4.81, 20.07], [9.88, 7.18, 22.55], [4.91, 3.6, 22.8], [8.15, 4.26, 22.98], [6.39, 7.18, 23.26], [9.88, 3.05, 25.73], [8.13, 5.95, 25.94], [11.37, 6.64, 26.13], [6.38, 3.03, 26.38], [11.5, 5.14, 0.73], [15.01, 4.44, 1.13], [9.99, 1.54, 1.25], [13.14, 5.66, 3.71], [14.93, 2.7, 3.98], [11.69, 2.06, 4.16], [9.95, 5.67, 4.4], [9.92, 3.24, 6.87], [11.68, 0.32, 7.13], [11.66, 6.18, 7.32], [13.42, 3.26, 7.57], [13.41, 0.84, 10.04], [11.64, 4.44, 10.31], [15.13, 3.77, 10.51], [10.18, 0.84, 10.72], [13.36, 4.94, 13.19], [15.16, 1.96, 13.51], [11.9, 1.37, 13.65], [10.11, 4.94, 13.94], [10.14, 2.46, 16.3], [14.96, 5.46, 16.54], [11.58, 5.78, 16.71], [13.46, 2.42, 17.03], [13.38, 4.82, 19.47], [15.14, 1.18, 19.67], [11.64, 1.89, 19.87], [16.62, 4.79, 20.1], [16.61, 7.19, 22.56], [11.62, 3.6, 22.82], [14.88, 4.25, 23.0], [13.11, 7.19, 23.25], [16.61, 3.05, 25.73], [14.86, 5.95, 25.94], [18.1, 6.63, 26.14], [13.11, 3.03, 26.39], [18.22, 5.14, 0.73], [21.74, 4.44, 1.13], [16.72, 1.54, 1.25], [19.87, 5.66, 3.7], [21.66, 2.7, 3.98], [18.42, 2.06, 4.16], [16.67, 5.67, 4.4], [16.64, 3.24, 6.88], [18.41, 0.32, 7.12], [18.39, 6.18, 7.31], [20.14, 3.25, 7.55], [20.12, 0.83, 10.02], [18.38, 4.44, 10.27], [21.86, 3.78, 10.45], [16.9, 0.85, 10.7], [20.1, 4.96, 13.17], [21.79, 2.06, 13.42], [18.58, 1.32, 13.66], [16.91, 4.95, 13.86], [16.83, 2.5, 16.29], [21.75, 5.58, 16.6], [18.41, 6.03, 16.72], [20.16, 2.34, 16.99], [20.12, 4.79, 19.43], [21.87, 1.25, 19.64], [18.36, 1.9, 19.85], [23.39, 4.8, 20.1], [23.34, 7.19, 22.57], [18.36, 3.59, 22.83], [21.61, 4.25, 22.98], [19.84, 7.18, 23.26], [23.34, 3.05, 25.72], [21.59, 5.94, 25.94], [24.83, 6.63, 26.14], [19.84, 3.03, 26.39]], "top_of_the_easiest_route_A": [[1.64, 0.7, 0.04], [6.51, 3.79, 0.26], [9.49, 5.94, 0.46], [11.15, 6.3, 28.29], [6.61, 3.23, 28.53], [6.54, 7.48, 28.91], [9.45, 7.44, 29.64], [9.53, 3.21, 29.77], [4.9, 4.57, 30.09], [7.65, 5.57, 30.31], [7.56, 2.6, 31.12], [8.37, 0.7, 0.04], [13.23, 3.79, 0.26], [16.22, 5.94, 0.46], [17.88, 6.3, 28.29], [13.34, 3.23, 28.53], [13.27, 7.48, 28.91], [16.18, 7.44, 29.64], [16.26, 3.21, 29.77], [11.63, 4.57, 30.09], [14.38, 5.57, 30.31], [14.29, 2.6, 31.12], [15.1, 0.7, 0.04], [19.96, 3.79, 0.26], [22.94, 5.94, 0.46], [24.6, 6.3, 28.29], [20.07, 3.23, 28.53], [20.0, 7.48, 28.91], [22.9, 7.44, 29.64], [22.98, 3.21, 29.77], [18.35, 4.57, 30.09], [21.11, 5.57, 30.31], [21.02, 2.6, 31.12], [6.44, 1.58, 0.52], [6.33, 5.41, 28.83], [8.05, 1.82, 29.11], [4.75, 2.41, 29.32], [9.6, 5.37, 29.49], [13.17, 1.58, 0.52], [13.06, 5.41, 28.83], [14.78, 1.82, 29.11], [11.48, 2.41, 29.32], [16.33, 5.37, 29.49], [19.9, 1.58, 0.52], [19.79, 5.41, 28.83], [21.51, 1.82, 29.11], [18.21, 2.41, 29.32], [23.06, 5.37, 29.49], [3.48, 3.58, 1.22], [6.7, 5.9, 1.57], [8.01, 2.42, 1.82], [5.22, 1.62, 2.14], [4.49, 5.58, 2.78], [8.44, 4.74, 3.17], [3.02, 1.32, 3.41], [6.27, 3.62, 3.82], [6.93, 1.17, 4.3], [3.47, 3.47, 4.7], [7.97, 6.55, 4.89], [5.15, 5.77, 5.28], [8.01, 3.14, 5.96], [5.22, 2.32, 6.32], [9.71, 5.44, 6.54], [3.03, 1.2, 6.96], [6.91, 5.28, 7.4], [6.96, 1.06, 7.85], [4.74, 4.15, 8.04], [8.65, 3.35, 8.43], [4.77, 0.73, 9.1], [5.21, 6.44, 9.46], [6.48, 3.03, 9.68], [9.74, 5.31, 10.06], [3.67, 2.87, 10.55], [6.94, 5.18, 10.99], [8.23, 1.73, 11.18], [5.41, 0.95, 11.59], [4.73, 4.91, 12.23], [8.7, 4.04, 12.58], [3.23, 0.61, 12.83], [6.49, 2.93, 13.11], [7.14, 0.52, 13.76], [3.52, 2.75, 14.09], [8.25, 5.84, 14.32], [5.4, 5.05, 14.71], [5.42, 2.34, 15.49], [8.19, 2.52, 15.4], [10.05, 4.5, 16.01], [5.83, 7.45, 15.35], [9.21, 7.44, 18.0], [6.66, 4.86, 17.25], [8.65, 1.61, 17.64], [4.67, 2.62, 17.93], [8.62, 4.55, 18.74], [4.7, 5.68, 18.89], [6.84, 2.64, 19.16], [6.88, 6.83, 19.52], [2.91, 2.75, 20.1], [9.62, 6.99, 20.52], [5.12, 3.87, 20.67], [7.89, 4.76, 21.1], [11.8, 7.26, 21.68], [4.65, 1.56, 22.06], [10.12, 5.0, 22.39], [6.83, 2.69, 22.69], [6.16, 5.13, 23.25], [9.64, 2.82, 23.6], [8.35, 6.27, 23.81], [11.16, 7.15, 24.18], [5.08, 3.1, 24.84], [7.89, 3.93, 25.22], [6.61, 7.4, 25.44], [10.09, 5.08, 25.76], [9.39, 7.51, 26.35], [6.15, 5.22, 26.68], [8.35, 2.13, 26.98], [4.41, 2.98, 27.36], [8.37, 5.27, 27.9], [10.2, 3.58, 1.22], [13.43, 5.9, 1.57], [14.74, 2.42, 1.82], [11.95, 1.62, 2.14], [11.22, 5.58, 2.78], [15.17, 4.74, 3.17], [9.75, 1.32, 3.41], [13.0, 3.62, 3.82], [13.66, 1.17, 4.3], [10.2, 3.47, 4.7], [14.7, 6.55, 4.89], [11.88, 5.78, 5.28], [14.74, 3.14, 5.96], [11.94, 2.31, 6.32], [16.44, 5.44, 6.54], [9.76, 1.2, 6.95], [13.64, 5.28, 7.4], [13.7, 1.06, 7.85], [11.47, 4.16, 8.04], [15.38, 3.35, 8.44], [11.51, 0.73, 9.09], [11.92, 6.46, 9.47], [13.2, 3.0, 9.69], [16.48, 5.32, 10.11], [10.41, 2.86, 10.54], [13.67, 5.17, 10.95], [14.97, 1.72, 11.22], [12.16, 0.9, 11.57], [11.45, 4.9, 12.19], [15.45, 4.01, 12.59], [9.98, 0.6, 12.82], [13.27, 2.86, 13.14], [13.87, 0.47, 13.83], [10.34, 2.74, 14.06], [15.02, 5.81, 14.32], [12.16, 5.0, 14.61], [12.15, 2.1, 15.54], [14.82, 3.23, 15.56], [16.86, 4.67, 16.04], [13.65, 7.02, 16.13], [16.46, 6.94, 16.92], [13.25, 4.51, 17.32], [15.48, 1.6, 17.63], [11.4, 2.52, 17.94], [15.34, 4.97, 18.49], [11.05, 5.65, 18.79], [13.62, 2.62, 19.19], [13.46, 6.85, 19.45], [9.7, 2.73, 20.25], [16.35, 6.99, 20.41], [11.88, 3.95, 20.68], [14.65, 4.73, 20.97], [18.54, 7.23, 21.69], [11.41, 1.57, 22.1], [16.81, 5.01, 22.26], [13.58, 2.7, 22.67], [12.91, 5.13, 23.2], [16.36, 2.85, 23.57], [15.08, 6.26, 23.79], [17.87, 7.12, 24.17], [11.82, 3.1, 24.85], [14.62, 3.92, 25.2], [13.34, 7.39, 25.43], [16.82, 5.08, 25.76], [16.12, 7.5, 26.35], [12.88, 5.21, 26.67], [15.08, 2.13, 26.98], [11.14, 2.98, 27.36], [15.1, 5.28, 27.9], [16.93, 3.58, 1.22], [20.16, 5.9, 1.57], [21.46, 2.42, 1.82], [18.68, 1.62, 2.14], [17.95, 5.58, 2.78], [21.9, 4.74, 3.16], [16.48, 1.32, 3.41], [19.73, 3.62, 3.82], [20.38, 1.17, 4.3], [16.92, 3.47, 4.71], [21.43, 6.55, 4.89], [18.61, 5.77, 5.28], [21.47, 3.14, 5.95], [18.67, 2.32, 6.32], [23.17, 5.43, 6.54], [16.49, 1.2, 6.96], [20.36, 5.28, 7.39], [20.42, 1.06, 7.84], [18.19, 4.16, 8.04], [22.11, 3.35, 8.42], [18.24, 0.74, 9.1], [18.66, 6.44, 9.46], [19.93, 3.02, 9.67], [23.21, 5.32, 10.07], [17.15, 2.87, 10.54], [20.39, 5.17, 10.98], [21.67, 1.75, 11.23], [18.89, 0.92, 11.6], [18.21, 4.91, 12.23], [22.12, 4.08, 12.57], [16.7, 0.63, 12.8], [19.9, 2.93, 13.2], [20.62, 0.52, 13.86], [17.13, 2.85, 14.1], [21.73, 5.78, 14.41], [18.87, 5.22, 14.74], [18.79, 1.87, 15.7], [21.53, 2.86, 15.43], [23.58, 4.64, 16.05], [20.22, 6.9, 16.21], [23.29, 6.91, 17.04], [19.95, 4.64, 17.27], [22.02, 1.83, 17.64], [18.0, 2.94, 17.98], [22.06, 4.93, 18.52], [18.15, 5.75, 18.86], [20.34, 2.79, 19.29], [20.32, 6.9, 19.52], [16.4, 2.74, 20.13], [23.1, 6.98, 20.43], [18.57, 3.95, 20.68], [21.39, 4.8, 21.05], [25.28, 7.23, 21.69], [18.12, 1.6, 22.08], [23.57, 5.0, 22.28], [20.3, 2.73, 22.68], [19.63, 5.14, 23.22], [23.1, 2.84, 23.58], [21.82, 6.25, 23.81], [24.61, 7.14, 24.17], [18.53, 3.11, 24.83], [21.35, 3.92, 25.2], [20.07, 7.39, 25.44], [23.55, 5.08, 25.76], [22.85, 7.51, 26.35], [19.61, 5.21, 26.67], [21.81, 2.13, 26.98], [17.87, 2.98, 27.36], [21.83, 5.27, 27.9], [4.77, 5.14, 0.73], [8.28, 4.44, 1.14], [3.26, 1.53, 1.25], [6.43, 5.66, 3.71], [8.22, 2.7, 3.99], [4.98, 2.05, 4.16], [3.23, 5.66, 4.41], [3.22, 3.24, 6.87], [4.97, 0.32, 7.14], [4.96, 6.17, 7.32], [6.72, 3.25, 7.57], [6.69, 0.82, 10.04], [4.96, 4.43, 10.29], [8.45, 3.77, 10.48], [3.47, 0.84, 10.75], [6.74, 4.97, 13.18], [8.42, 2.06, 13.39], [5.19, 1.39, 13.67], [3.48, 4.9, 13.85], [3.38, 2.39, 16.32], [5.04, 6.0, 16.54], [6.73, 2.45, 16.93], [6.6, 4.79, 19.44], [8.38, 1.26, 19.68], [4.83, 1.88, 19.82], [9.93, 4.78, 20.31], [9.85, 7.24, 22.58], [4.88, 3.58, 22.82], [8.11, 4.24, 23.03], [6.38, 7.19, 23.25], [9.87, 3.04, 25.74], [8.12, 5.96, 25.95], [11.37, 6.63, 26.14], [6.37, 3.02, 26.39], [11.5, 5.14, 0.73], [15.01, 4.44, 1.14], [9.99, 1.53, 1.25], [13.15, 5.66, 3.71], [14.95, 2.7, 3.99], [11.7, 2.05, 4.16], [9.96, 5.66, 4.41], [9.94, 3.24, 6.88], [11.71, 0.31, 7.13], [11.68, 6.18, 7.32], [13.45, 3.25, 7.57], [13.46, 0.83, 10.03], [11.69, 4.43, 10.27], [15.18, 3.75, 10.51], [10.21, 0.83, 10.71], [13.4, 4.93, 13.16], [15.2, 2.0, 13.58], [11.95, 1.38, 13.6], [10.28, 4.97, 13.92], [10.21, 2.42, 16.26], [14.86, 5.5, 16.46], [9.25, 5.64, 17.34], [13.48, 2.48, 16.99], [13.34, 4.82, 19.32], [15.13, 1.19, 19.66], [11.64, 1.9, 19.86], [16.59, 4.78, 20.05], [16.58, 7.18, 22.54], [11.63, 3.57, 22.86], [14.86, 4.26, 22.94], [13.07, 7.18, 23.22], [16.6, 3.05, 25.72], [14.85, 5.95, 25.93], [18.09, 6.63, 26.13], [13.12, 3.03, 26.39], [18.23, 5.14, 0.73], [21.74, 4.44, 1.13], [16.72, 1.54, 1.25], [19.88, 5.66, 3.71], [21.68, 2.7, 3.98], [18.43, 2.06, 4.16], [16.69, 5.66, 4.41], [16.67, 3.24, 6.88], [18.44, 0.32, 7.14], [18.41, 6.18, 7.32], [20.17, 3.25, 7.56], [20.16, 0.82, 10.04], [18.42, 4.44, 10.28], [21.9, 3.77, 10.46], [16.93, 0.84, 10.73], [20.13, 4.96, 13.19], [21.82, 2.08, 13.43], [18.61, 1.32, 13.69], [16.94, 4.96, 13.84], [16.85, 2.58, 16.31], [21.82, 5.65, 16.58], [18.38, 6.05, 16.72], [20.16, 2.58, 17.02], [20.08, 4.85, 19.46], [21.73, 1.21, 19.57], [18.37, 1.91, 19.73], [23.33, 4.78, 20.09], [23.33, 7.18, 22.56], [18.32, 3.6, 22.79], [21.59, 4.26, 22.99], [19.82, 7.18, 23.26], [23.32, 3.04, 25.73], [21.58, 5.95, 25.94], [24.82, 6.63, 26.13], [19.82, 3.03, 26.38]]}, "notes_on_the_results": {"doubts": ["For the Hf vacancy, at the boundary: the two grains differ in potential, which draws its charge to one side, and which a real boundary's space charge would partly screen."]}, "run_times": ["search for forms and paths on the learned potential PET-MAD (359 atoms): 12,202 s on 16 vCPUs (AMD EPYC).", "r²SCAN relaxations of forms, paths and saddles in the DFT code, 41 runs (359 atoms): 33 to 652 s each on one H100.", "search for forms and paths on the learned potential PET-MAD, 14 runs (239 to 359 atoms): 3 to 9,181 s each on 8 vCPUs (AMD EPYC, AMD EPYC 9755, Intel Xeon).", "r²SCAN single point, with a search for lower electronic states, in the DFT code, 31 runs (239 to 359 atoms): 25 to 63 s each on one H100.", "HSE06 stresses of the perfect crystal, for its lattice, in the DFT code (12 atoms): 42 s on 16 vCPUs (AMD EPYC).", "HSE06 single point, with a search for lower electronic states, in the DFT code, 5 runs (239 to 359 atoms): 84 to 219 s each on one H100.", "r²SCAN electronic permittivity of the perfect crystal (12 atoms): 29 s on 16 vCPUs (AMD EPYC).", "DD-PBE0 stresses of the perfect crystal, for its lattice, in the DFT code (12 atoms): 34 s on 16 vCPUs (AMD EPYC).", "DD-PBE0 single point, with a search for lower electronic states, in the DFT code, 5 runs (239 to 359 atoms): 94 to 246 s each on one H100.", "PBEsol stresses of the perfect crystal, for its lattice, in the DFT code (12 atoms): 10 s on 16 vCPUs (AMD EPYC).", "PBEsol single point, with a search for lower electronic states, in the DFT code, 6 runs (239 to 360 atoms): 19 to 40 s each on one H100.", "r²SCAN single point, with a search for lower electronic states, in the DFT code (360 atoms): 55 s on one H200.", "HSE06 single point, with a search for lower electronic states, in the DFT code, 2 runs (240 to 360 atoms): 86 to 177 s each on one H200.", "DD-PBE0 single point, with a search for lower electronic states, in the DFT code, 2 runs (240 to 360 atoms): 99 to 208 s each on one H200.", "r²SCAN band edges of the perfect crystal (12 atoms): 5 s on 16 vCPUs (AMD EPYC).", "HSE06 band edges of the perfect crystal (12 atoms): 14 s on 16 vCPUs (AMD EPYC).", "DD-PBE0 band edges of the perfect crystal (12 atoms): 16 s on 16 vCPUs (AMD EPYC).", "PBEsol band edges of the perfect crystal (12 atoms): 4 s on 16 vCPUs (AMD EPYC).", "r²SCAN relaxations of forms, paths and saddles in the DFT code, 17 runs (239 atoms): 137 to 2,937 s each on 16 vCPUs (AMD EPYC 9755, Intel Xeon 6975P-C, Intel Xeon Platinum 8259CL, Intel Xeon Platinum 8488C).", "PBEsol single point, with a search for lower electronic states, in the DFT code (240 atoms): 21 s on one H200."]}